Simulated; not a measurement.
{"formula": "YCd4O(BO3)3", "space_group": "Cm", "property": "relaxed structure and ground state", "method": {"name": "PBE", "program": "dft", "in_general": "The crystal is relaxed with density functional theory in a plane-wave PAW code, using PBE, a GGA functional, with spin. DFT starts from a learned potential's guess (PET-MAD or PET-OMat) where that lies near the starting structure, and from the starting structure too where the guess goes far. A few collinear magnetic orders are tried wherever a moment survives, and the relaxation keeps the starting symmetry unless such an order lowers it. All this is at 0 K, for perfectly ordered crystals, without zero-point energy, spin–orbit coupling, a Hubbard U or long-range dispersion forces."}, "values": {"volume_Å3_per_atom": 12.31, "density_g_per_cm3": 5.48, "formation_energy_eV_per_atom": -2.012, "band_gap_eV": 2.0, "least_direct_gap_eV": 2.1, "magnetic_order": "none"}, "structure": {"cell": {"a": 8.011, "b": 15.924, "c": 3.531, "beta": 100.21}, "sites": [["Y", "2a", 0.0017, 0, -0.0001], ["Cd", "4b", 0.1412, 0.3882, 0.3326], ["Cd", "4b", 0.2616, 0.1834, 0.6356], ["B", "2a", 0.3687, 0, 0.7048], ["B", "4b", 0.4499, 0.3034, 0.0855], ["O", "2a", 0.1944, 0, 0.5906], ["O", "2a", 0.8261, 0, 0.4256], ["O", "4b", 0.0852, 0.1414, 0.074], ["O", "4b", 0.2891, 0.3232, 0.889], ["O", "4b", 0.455, 0.0759, 0.7619], ["O", "4b", 0.4743, 0.2316, 0.3055]], "relaxed_in": "PBE", "starting_structure": "a measured one from the Crystallography Open Database", "before_relaxation": {"space_group": "Cm", "cell": {"a": 7.963, "b": 15.793, "c": 3.471, "beta": 100.09}, "sites": [["Y", "2a", 0, 0, 0], ["Cd", "4b", 0.1462, 0.388, 0.3361], ["Cd", "4b", 0.2625, 0.1785, 0.6401], ["B", "2a", 0.374, 0, 0.7052], ["B", "4b", 0.449, 0.302, 0.0752], ["O", "2a", 0.2026, 0, 0.5902], ["O", "2a", 0.8226, 0, 0.4242], ["O", "4b", 0.0844, 0.1422, 0.0782], ["O", "4b", 0.2881, 0.3209, 0.8862], ["O", "4b", 0.4615, 0.0763, 0.7642], ["O", "4b", 0.4723, 0.2302, 0.3012]]}}, "measured": ["Measured at an unlisted temperature: a = 7.963 Å, b = 15.793 Å, c = 3.471 Å and β = 100.09° (Zou et al., Journal of Materials Chemistry, 2012; COD 7208620). The relaxed volume is 3.1% larger. In the measured cell, the relaxed fractional coordinates put every atom within 0.08 Å of its measured place."], "notes_on_the_results": {"notes": ["Relaxed YCd₄O(BO₃)₃: space group Cm, 18 atoms in the primitive cell, 12.31 Å³ per atom, 5.48 g/cm³", "Neighbours: Y has 6 O at 2.23 to 2.36 Å [YO₆ octahedron, angles 77 to 104°]. Cd1 has 6 O at 2.30 to 2.38 Å [CdO₆ octahedron, angles 79 to 103°]. Cd2 has 7 O (5 at 2.30 to 2.39 and 2 at 2.75 to 2.77 Å) [1 more O at 2.97 Å]. B1 and B2 have 3 O at 1.38 to 1.40 Å. O1 has 1 B at 1.38 Å and 2 Y at 2.29 and 2.36 Å. O2 has 2 Y at 2.23 and 2.25 Å and 2 Cd at 2.30 Å. O3 has 1 B at 1.40 Å, 2 Cd at 2.32 and 2.37 Å and 1 Y at 2.35 Å. O4 and O5 have 1 B at 1.39 Å and 3 Cd at 2.30 to 2.39 Å. O6 has 1 B at 1.38 Å and 4 Cd (2 at 2.32 to 2.36 and 2 at 2.75 to 2.77 Å). The shortest Cd–B distance is 2.76 Å, Cd–Cd 3.51 Å, Y–Y 3.53 Å and Y–Cd 3.75 Å.", "Formation energy: −2.012 eV per atom, from hcp Y (space group P6_3/mmc), hcp Cd (space group P6_3/mmc), α-rhombohedral B (space group R-3m) and O₂ molecules.", "Magnetism: no moments survive from a start with parallel spins.", "Band gap (PBE): 2.00 eV, indirect, from the zone-boundary point k = (0, 1, 0) to Γ. The least direct gap is 2.10 eV, at Γ. Here k is in the reciprocal axes of the conventional cell."]}, "run_times": {"this_calculation": ["PBE single point, 2 runs (18 atoms): 23 s (48 k-points, spin-polarised) and 33 s (192 k-points) on 4 vCPUs (Intel Xeon).", "PBE relaxation (18 atoms, 48 k-points, 7 steps): 22 s on 4 vCPUs (Intel Xeon).", "PBE single point with band energies (18 atoms, 48 k-points, bands at 97 k-points): 11 s on 16 vCPUs (Intel Xeon).", "PBE single point with band energies, 2 runs (18 atoms, 48 k-points): 14 s (bands at 20 k-points) and 19 s (bands at 10 k-points) on 4 vCPUs (Intel Xeon).", "Together these used 10 vCPU-minutes."]}}